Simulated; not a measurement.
{"formula": "LiPb2InI6", "space_group": "R3", "property": "orbital make-up of the electronic states", "method": {"name": "r²SCAN+rVV10, with Löwdin's projections of the states", "program": "our DFT code", "known_error": "In our tests on 61 crystals, our DFT code and VASP agreed within 0.05 eV on a centre and 1 point on a share nine times in ten, but another choice of orbitals often changes a share by 10 to 60% of itself, and typically moves a centre by 0.1 eV, or by 0.3 for an early metal's d and 0.7 for a metal's p."}, "notes": ["Our DFT code projects the states on free atoms' orbitals, made orthogonal by Löwdin's method, and our own script averages over energy, so counts and shares are approximate.", "A shell's centre is the mean energy of the middle 80% of its filled states, over all its element's atoms, and its marks are the means around their 10% and 90% points. Its count includes its share of the bonds, so a formally empty shell has one too.", "Energies are from the valence-band top, and states are counted down to −17 eV. A shell may have gaps between its marks, so its centre is a mean and needn't be a level. Weight in a distant band can pull a mark far out, and the centre too.", "The shares of the highest filled and the lowest empty state are means over any states that are degenerate with them. Those within 0.3 eV can differ, since a flatter band nearby can outweigh that state.", "The rest of the states lies in shells that aren't named, such as most elements' outer s, or in no orbital, as between the atoms. Most metals' empty p shells aren't projected on, so their neighbours' counts and shares take in part of that weight.", "These states are calculated without spin–orbit coupling, which would split I 5p, In 5p and Pb 6p.", "The remaining notes are on the crystal's structure and ground state.", "Without spin–orbit coupling, the gap in r²SCAN+rVV10 of a compound of Pb, Bi or Po can be far wider than the real one, as it is in PbTe and Bi₂Te₃.", "With spin–orbit coupling a gap in r²SCAN+rVV10 is usually too narrow, so it needn't be nearer the real one than the gap without."], "values": {"filled_shells": {"Pb 6s": {"electrons_per_atom": 2.0, "centre_eV": -7.7, "lower_mark_eV": -9.5, "upper_mark_eV": -2.4}, "Pb 6p": {"electrons_per_atom": 1.6, "centre_eV": null, "lower_mark_eV": null, "upper_mark_eV": -2.1}, "In 5s": {"electrons_per_atom": 2.0, "centre_eV": -2.72, "lower_mark_eV": -4.6, "upper_mark_eV": -0.2}, "In 5p": {"electrons_per_atom": 1.0, "centre_eV": null, "lower_mark_eV": null, "upper_mark_eV": -1.7}, "I 5p": {"electrons_per_atom": 5.3, "centre_eV": -2.2, "lower_mark_eV": -3.7, "upper_mark_eV": -1.2}}, "shares_within_0.3_eV_of_the_valence_band_top_percent": {"I 5p": 58, "In 5s": 37, "Pb 6p": 2, "Pb 6s": 1, "the rest": 3}, "shares_within_0.3_eV_of_the_conduction_band_bottom_percent": {"Pb 6p": 71, "I 5p": 12, "In 5p": 5, "the rest": 12}, "shares_of_the_highest_filled_state_percent": {"I 5p": 58, "In 5s": 34, "Pb 6p": 3, "Pb 6s": 2, "the rest": 3}, "shares_of_the_lowest_empty_state_percent": {"Pb 6p": 73, "I 5p": 10, "In 5p": 4, "the rest": 13}}, "structure": {"cell": {"a": 7.939, "c": 22.209}, "sites": [["Li", "3a", 0, 0, 0], ["Pb", "3a", 0, 0, 0.1835], ["Pb", "3a", 0, 0, 0.6724], ["In", "3a", 0, 0, 0.4902], ["I", "9b", 0.0194, 0.351, 0.5906], ["I", "9b", 0.0399, 0.6838, 0.749]], "relaxed_in": "r²SCAN+rVV10", "starting_structure": "a calculated one from the Alexandria database"}, "ground_state": {"method": "r²SCAN+rVV10", "program": "our DFT code", "energy_above_hull_meV_per_atom": 55, "magnetic_order": "none"}, "notes_on_the_results": {"notes": ["Part of Pb 6p lies far down, among the s bands, which pull its lower mark down to −11.8 eV, and can pull its centre too, which comes out at −3.95 eV, so neither is given as a value.", "Part of In 5p lies far down, among the s bands, which pull its lower mark down to −12.5 eV, and can pull its centre too, which comes out at −4.10 eV, so neither is given as a value."]}, "run_times": {"this_property": ["Our DFT code, r²SCAN+rVV10 single point with density of states (10 atoms, 4×4×4 k-mesh, 9×9×9 k-mesh for the density of states): 70 s on 16 vCPUs (Intel Xeon)."]}}